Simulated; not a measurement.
{"formula": "Na3H2F", "space_group": "C2/c", "property": "Bader charges", "method": {"name": "r²SCAN, with Bader's analysis of the density", "program": "our DFT code", "known_error": "In our tests on over 100 crystals, our DFT code's and VASP's mean charges of an element differed by 0.01 e in the median, and by about 0.3 e at most, in perchlorates, where our DFT code's match a calculation with all the electrons."}, "notes": ["A Bader charge is not an oxidation state: in a salt it's usually smaller, and in an alloy it also counts how the atoms share the space.", "Our own script averages the atoms' charges, and gives any maximum of the density on a bond between two like atoms of a non-metal or metalloid to those atoms.", "The remaining notes are on the crystal's structure and ground state.", "The gap in r²SCAN is typically 20 to 30% too narrow, by our tests."], "values": {"mean_charges_e": {"Na": 0.85, "H": -0.81, "F": -0.92}, "mean_basin_volumes_Å3": {"Na": 9.1, "H": 16.9, "F": 17.6}}, "structure": {"cell": {"a": 5.786, "b": 9.995, "c": 5.777, "beta": 109.65}, "sites": [["Na", "4c", 0.25, 0.25, 0], ["Na", "8f", 0.2431, 0.0809, 0.5029], ["H", "4e", 0, 0.2489, 0.25], ["H", "4e", 0, 0.5831, 0.25], ["F", "4e", 0, 0.9171, 0.25]], "relaxed_in": "r²SCAN", "starting_structure": "a calculated one from the Alexandria database"}, "ground_state": {"method": "r²SCAN", "program": "our DFT code", "energy_above_hull_meV_per_atom": 6, "magnetic_order": "none"}, "run_times": {"this_property": ["Our DFT code, r²SCAN single point with Bader charges (12 atoms, 252 k-points): 26 s on 4 vCPUs (Intel Xeon)."]}}